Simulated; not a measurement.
{"formula": "Fe2O(SO4)2·7H2O", "space_group": "P-1", "property": "magnetic ground state among collinear orders", "method": {"name": "r²SCAN+U+rVV10 (U = 2.5 eV on Fe)", "program": "dft", "known_error": "On oxides and halides with a U in our tests, it told rightly whether a magnet has a net moment or is an antiferromagnet in 158 of 184, missed measured ordered moments by 0.3 μB on average, and gave an order to 10 of 11 that really have none. Its competing phases and elements may have used one too. Put on one zero, their energies agreed within 0.13 meV per atom in nine of ten, but about one magnetic run in fifty ended in another state."}, "notes": ["The moments are spins alone, and a site's is that within a sphere whose radius is about 0.4 of its atom's shortest bond.", "A label such as Fe1 counts that element's sites, in the structure's order.", "In our tests on oxides, the gap in r²SCAN with a U missed measured ones by 0.5 eV on average, and was about as often too wide as too narrow."], "caution": "Some of these results are doubtful; see the notes after them.", "values": {"magnetic_order": "ferrimagnetic", "kind_of_order_is_decided_in_this_method": true, "net_moment_μB_per_formula_unit": 0.0, "site_moments_μB": {"Fe1": 3.94, "Fe2": -3.94, "O1": 0.03, "O2": -0.06, "O3": -0.03, "O5": 0.13, "O6": 0.05, "O10": 0.05, "O14": -0.03, "O15": -0.05, "O16": 0.04}, "list_of_orders": [{"order": "spins opposed in none of the Fe1–Fe1 pairs at 2.90 Å, all of the Fe1–Fe2 pairs at 3.48 Å, none of the Fe1–Fe1 pairs at 4.93 Å, none of the Fe2–Fe2 pairs at 6.56 Å and none of the Fe1–Fe2 pairs at 7.58 Å", "energy_meV_per_magnetic_atom": -108}, {"order": "spins opposed in none of the Fe1–Fe1 pairs at 2.90 Å, all of the Fe1–Fe2 pairs at 3.48 Å, none of the Fe1–Fe1 pairs at 4.93 Å, all of the Fe2–Fe2 pairs at 6.56 Å and none of the Fe1–Fe2 pairs at 7.58 Å", "energy_meV_per_magnetic_atom": -108}, {"order": "the ground state's order (spins opposed in none of the Fe1–Fe1 pairs at 2.90 Å, all of the Fe1–Fe2 pairs at 3.48 Å, none of the Fe1–Fe1 pairs at 4.93 Å, none of the Fe2–Fe2 pairs at 6.56 Å and all of the Fe1–Fe2 pairs at 7.58 Å)", "energy_meV_per_magnetic_atom": -108}, {"order": "spins opposed in all of the Fe1–Fe1 pairs at 2.90 Å, half of the Fe1–Fe2 pairs at 3.48 Å, none of the Fe1–Fe1 pairs at 4.93 Å, none of the Fe2–Fe2 pairs at 6.56 Å and none of the Fe1–Fe2 pairs at 7.58 Å", "energy_meV_per_magnetic_atom": -61}, {"order": "parallel spins", "energy_meV_per_magnetic_atom": 0}]}, "structure": {"cell": {"a": 6.587, "b": 8.68, "c": 11.479, "alpha": 98.79, "beta": 95.7, "gamma": 90.14}, "sites": [["Fe", "2i", 0.1454, 0.4086, 0.4352], ["Fe", "2i", 0.2278, 0.4302, 0.7395], ["H", "2i", 0.0294, 0.8094, 0.467], ["H", "2i", 0.0558, 0.86, 0.6054], ["H", "2i", 0.0659, 0.7534, 0.2169], ["H", "2i", 0.1113, 0.1336, 0.7354], ["H", "2i", 0.1684, 0.9055, 0.7967], ["H", "2i", 0.1947, 0.7937, 0.0529], ["H", "2i", 0.3114, 0.8761, 0.174], ["H", "2i", 0.3436, 0.9521, 0.7236], ["H", "2i", 0.311, 0.1209, 0.2807], ["H", "2i", 0.34, 0.3765, 0.9594], ["H", "2i", 0.3807, 0.9903, 0.3548], ["H", "2i", 0.4523, 0.6506, 0.6811], ["H", "2i", 0.5301, 0.3331, 0.8838], ["H", "2i", 0.4709, 0.361, 0.1847], ["S", "2i", 0.0752, 0.3153, 0.1448], ["S", "2i", 0.4399, 0.715, 0.4326], ["O", "2i", 0.0383, 0.1935, 0.4618], ["O", "2i", 0.0299, 0.5323, 0.8473], ["O", "2i", 0.0468, 0.2368, 0.7312], ["O", "2i", 0.0633, 0.812, 0.912], ["O", "2i", 0.1166, 0.4937, 0.597], ["O", "2i", 0.1438, 0.2864, 0.2687], ["O", "2i", 0.1948, 0.9547, 0.7284], ["O", "2i", 0.2589, 0.3242, 0.0838], ["O", "2i", 0.2598, 0.7747, 0.1298], ["O", "2i", 0.2865, 0.5907, 0.3828], ["O", "2i", 0.3428, 0.8636, 0.4622], ["O", "2i", 0.4037, 0.395, 0.8891], ["O", "2i", 0.3963, 0.0293, 0.2803], ["O", "2i", 0.4091, 0.6281, 0.7558], ["O", "2i", 0.4164, 0.2738, 0.6579], ["O", "2i", 0.4428, 0.3306, 0.4597]], "relaxed_in": "r²SCAN+U+rVV10 (U = 2.5 eV on Fe)", "starting_structure": "a measured one from the Crystallography Open Database"}, "ground_state": {"method": "r²SCAN+U+rVV10", "program": "dft", "energy_above_hull_meV_per_atom": 0}, "notes_on_the_results": {"notes": ["By their coarse meshes of k-points, the list's energies can be several meV off.", "Its volume ends 5% smaller than in the measured structure from which it began. The calculation leaves out thermal and zero-point expansion.", "Its opposed Fe moments are equal, as in an antiferromagnet, and it counts as ferrimagnetic only because no symmetry relates their sites. Spins are parallel out to 2.87 Å, and opposed in all of the Fe1–Fe2 pairs at 3.45 Å and in none of the Fe1–Fe1 pairs at 4.94 Å.", "This is the lowest state found from 35 collinear starts. The list's distances and energies, per Fe, are from rougher runs with fewer k-points, on the structure relaxed from parallel spins. With the two compared states relaxed and with the full k-points, this state lies 114 meV per Fe below parallel spins. The list leaves out further states, from −108 up."]}}